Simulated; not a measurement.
{"formula": "La2RhPdP2", "space_group": "P-6m2", "property": "orbital make-up of the electronic states", "method": {"name": "r²SCAN, with Löwdin's projections of the states", "program": "our DFT code", "known_error": "In our tests on 61 crystals, our DFT code and VASP agreed within 0.05 eV on a centre and 1 point on a share nine times in ten, but another choice of orbitals often changes a share by 10 to 60% of itself, and typically moves a centre by 0.1 eV, or by 0.3 for an early metal's d and 0.7 for a metal's p."}, "notes": ["Our DFT code projects the states on free atoms' orbitals, made orthogonal by Löwdin's method, and our own script averages over energy, so counts and shares are approximate.", "A shell's centre is the mean energy of the middle 80% of its filled states, over all its element's atoms, and its marks are the means around their 10% and 90% points. Its count includes its share of the bonds, so a formally empty shell has one too.", "Energies are from the Fermi level, and states are counted down to −12 eV, or −17 for La 5d and P 3p. A shell may have gaps between its marks, so its centre is a mean and needn't be a level. Weight in a distant band can pull a mark far out, and the centre too.", "Densities of states are of both spins, and are converged to about 5%, except beside narrow peaks and in dips. Those at the Fermi level are averaged over about 0.1 eV, so beside a steep edge they take in its tail.", "The rest of the states lies in shells that aren't named, such as most elements' outer s, or in no orbital, as between the atoms. Most metals' empty p shells aren't projected on, so their neighbours' counts and shares take in part of that weight.", "The d shell of La is wide enough to take in part of the neighbours' states, so its weight in the filled states and at the Fermi level can be too high.", "The f shell of La is empty in the free atom, so its count is mixed in from other states, and its weight in the filled states and at the Fermi level depends much on the projection."], "structure": {"cell": {"a": 4.188, "c": 8.256}, "sites": [["La", "2g", 0, 0, 0.2426], ["Rh", "1c", "1/3", "2/3", 0], ["Pd", "1f", "2/3", "1/3", 0.5], ["P", "1d", "1/3", "2/3", 0.5], ["P", "1e", "2/3", "1/3", 0]], "relaxed_in": "r²SCAN", "starting_structure": "a calculated one from the Open Quantum Materials Database"}, "values": {"filled_shells": {"La 5d": {"electrons_per_atom": 2.0, "centre_eV": -2.73, "lower_mark_eV": null, "upper_mark_eV": -0.5}, "La 4f": {"electrons_per_atom": 0.2, "centre_eV": -1.8, "lower_mark_eV": -4.8, "upper_mark_eV": -0.3}, "Rh 4d": {"electrons_per_atom": 8.4, "centre_eV": -2.34, "lower_mark_eV": -4.4, "upper_mark_eV": -0.7}, "Pd 4d": {"electrons_per_atom": 9.2, "centre_eV": -3.45, "lower_mark_eV": -5.0, "upper_mark_eV": -1.6}, "P 3p": {"electrons_per_atom": 3.8, "centre_eV": -3.21, "lower_mark_eV": -5.1, "upper_mark_eV": -0.6}}, "states_at_the_fermi_level_per_eV_per_atom": 0.26, "mean_states_per_eV_per_atom_in_ranges_from_the_fermi_level": {"−1.5 to 0 eV": 0.74, "−0.3 to 0 eV": 0.47, "0 to 0.3 eV": 0.26, "0 to 1.5 eV": 0.48}, "shares_at_the_fermi_level_percent": {"P 3p": 29, "La 5d": 27, "Rh 4d": 20, "Pd 4d": 11, "La 4f": 6, "the rest": 8}, "states_at_the_fermi_level_per_eV_per_atom_of_its_element": {"La 5d": 0.21, "La 4f": 0.046, "Rh 4d": 0.32, "Pd 4d": 0.17, "P 3p": 0.23}}, "ground_state": {"method": "r²SCAN", "program": "our DFT code", "energy_above_hull_meV_per_atom": 6, "magnetic_order": "none"}, "notes_on_the_results": {"notes": ["Part of La 5d lies far down, among the s bands, which pull its lower mark down to −8.0 eV, so that isn't given as a value.", "Within 1.5 eV of the Fermi level the density of states, per eV and atom and averaged over about 0.1 eV, is highest (0.96) at −1.05 eV. It stays above half of that from −2.58 to −0.18 eV, which reaches beyond those 1.5 eV. Within 1.5 eV of the Fermi level it is lowest (0.25) at +0.35 eV."]}, "run_times": {"this_property": ["Our DFT code, r²SCAN single point with density of states (6 atoms, 500 k-points, 2,592-point k-mesh for the density of states): 39 s on 4 vCPUs (AMD EPYC)."]}}